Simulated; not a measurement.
{"formula": "V2WFe", "space_group": "Pmma", "property": "magnetic ground state among collinear orders", "method": {"name": "r²SCAN", "program": "dft", "known_error": "On metals of V to Ni other than oxides and halides in our tests, it told rightly whether a magnet has a net moment or is an antiferromagnet in 82 of 96, made strong magnets' net moments 14% too large on average, and gave moments to 13 of 22 that have no magnetic order. Its competing phases and elements may have used any of our builds. Put on one zero, their energies agreed within 0.13 meV per atom in nine of ten, but about one magnetic run in fifty ended in another state."}, "notes": ["The moments are spins alone, and a site's is that within a sphere whose radius is about 0.4 of its atom's shortest bond.", "A label such as V1 counts that element's sites, in the structure's order.", "The values with spin–orbit coupling rest on a further run, with no atom moved and the spins started along c. All the others leave it out.", "The polarisation is averaged over about 0.1 eV.", "Moments that are too large can reverse the polarisation's sign, as they do in iron.", "r²SCAN puts the magnetic metals Cr, Fe and Co too low in energy beside many of their compounds, so one that has been made can seem unstable, most of all where that element is among its competing phases.", "In our tests r²SCAN made most magnetic metals' net moments too large, a few by over half. A weak moment can be several times too large, and even a large one may not be real."], "caution": "Some of these results are doubtful; see the notes after them.", "structure": {"cell": {"a": 4.242, "b": 3.025, "c": 8.441}, "sites": [["V", "2e", 0.25, 0, 0.1168], ["V", "2e", 0.25, 0, 0.6291], ["W", "2f", 0.25, 0.5, 0.3686], ["Fe", "2f", 0.25, 0.5, 0.879]], "relaxed_in": "r²SCAN", "starting_structure": "a calculated one from the Alexandria database"}, "values": {"magnetic_order": "ferrimagnetic", "kind_of_order_is_decided_in_this_method": true, "net_moment_μB_per_formula_unit": 0.64, "magnetisation_T": 0.14, "site_moments_μB": {"V1": -1.07, "V2": -0.46, "W": 0.23, "Fe": 2.35}, "spin_polarisation_at_fermi_level_percent": 35, "with_spin_orbit": {"sizes_of_spin_moments_μB": {"V": {"from": 0.43, "to": 1.07}, "W": 0.22, "Fe": 2.34}, "net_spin_moment_μB_per_formula_unit": 0.68}, "without_it_on_the_same_k_points": {"sizes_of_spin_moments_μB": {"V": {"from": 0.43, "to": 1.06}, "W": 0.23, "Fe": 2.34}, "net_spin_moment_μB_per_formula_unit": 0.73}, "list_of_orders": [{"order": "the ground state's order (spins opposed in all of the Fe–V1 pairs at 2.51 Å, all at 2.61 Å, none of the Fe–Fe pairs at 3.02 Å and all of the Fe–V1 pairs at 6.61 Å)", "energy_meV_per_magnetic_atom": 0}, {"order": "spins opposed in all of the Fe–V1 pairs at 2.51 Å, all at 2.61 Å, none of the Fe–Fe pairs at 3.02 Å and none of the Fe–V1 pairs at 6.61 Å", "energy_meV_per_magnetic_atom": 5.2}, {"order": "spins opposed in all of the Fe–V1 pairs at 2.51 Å, half at 2.61 Å, none of the Fe–Fe pairs at 3.02 Å and none of the Fe–V1 pairs at 6.61 Å (0.5 μB on V)", "energy_meV_per_magnetic_atom": 71}]}, "ground_state": {"method": "r²SCAN", "program": "dft", "energy_above_hull_meV_per_atom": 65}, "notes_on_the_results": {"notes": ["By their coarse meshes of k-points, the list's energies can be several meV off.", "Spins are opposed in all of the Fe–V1 pairs at 2.51 Å and in all at 2.61 Å.", "This is the lowest state found from 49 collinear starts. The list's distances and energies, per magnetic atom, are from rougher runs with fewer k-points, on the structure relaxed from parallel spins. Some spins of a parallel start turned over by themselves, so there is no relaxed parallel state to compare with. The list leaves out further states, from +72 up. The atoms that count as magnetic here are half of the V and all of the Fe."]}}